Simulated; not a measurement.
{"property": "XPS core-level shifts at a defect", "host": "bixbyite In₂O₃", "formula": "In2O3", "space_group": "Ia-3", "defect": "S on a site of O", "symbol": "S_O(+2)", "charge": 2, "series": ["Core-level shifts of S in bixbyite In₂O₃", "Core-level shifts of the host's atoms around a guest on a site of O in bixbyite In₂O₃"], "method": "Every value is calculated by DFT, and not measured, in the plane-wave PAW program VASP 6.6.1. The cell has 160 sites, on a lattice from r²SCAN in our DFT code, with one mean-value k-point, a cutoff of 410 eV and the PAW files In_d, O and S_GW. The start is the lowest state of this charge in an earlier search of many sites, shapes and spins, in r²SCAN and HSE06. Its relaxation is in the meta-GGA r²SCAN, as a closed shell. That state's bonds, charges and core levels are used to choose at most three atoms, within 5.5 Å of the defect. On that structure, r²SCAN, the screened hybrid HSE06 and the GGA PBEsol give each one's binding energy as the difference of two total energies (ΔSCF), without and with a whole core hole. Its electron leaves the cell, the valence electrons relax, and the atoms and the other core electrons are held. The hole has no spin, and there is no spin–orbit coupling. Such an energy holds a constant of the PAW file, so only its shift is given, from a reference in the same supercell. Our own code aligns each cell with the perfect one by its far atoms' core levels, and takes out the potential of a charged defect's images, as Kumagai and Oba's point charges (Phys. Rev. B 89, 195205) in the crystal's calculated static permittivity. Bader charges are from critic2, with the smooth valence density summed in the whole density's basins, so they can differ from all-electron ones. The warm-ups start from neutral atoms' density, which in a charged cell draws a harmless warning from VASP's mixer (BRMIX).", "definitions": "A positive shift is to a higher binding energy. It's that between two peaks of one sample, with one Fermi level, in the limit of few defects. A defect that moves the Fermi level also moves all the peaks together, which isn't counted. A charged defect's own potential is counted, with no screening by free carriers or by a nearby defect of the other sign. The initial-state part is from the Kohn–Sham core level in the ground state, and the screening part is the rest, which is negative where the electrons screen the hole better than at the reference. The final state is the one that an SCF with a closed shell reached, and there are no satellites, widths or intensities. Few atoms lie beside a dilute defect, so a shift doesn't show that its peak could be seen. A small v is a vacancy.", "lab_check": "This method missed its lab check, whose mark was a mean miss of 25%. On 36 shifts of a host's atom with one or two known bonds changed, r²SCAN's mean miss was 0.63 eV, or 56% of the measured shifts' mean size (59% in HSE06 and 52% in PBEsol). Of the 34 that were measured at 0.3 eV or more, it gave 33 the right sign and 1 almost no shift, but it gave the smaller shift of Si–H in silicon the wrong sign. All are lines of O, C, Si, Ge or As, so no metal's line was checked, and none was measured at a lone defect in a bulk crystal. They are of the same bond at a surface, at an interface or in a film, where its strain, screening and charge differ. Our shift was too large in 13 of the 14 where our defect was charged (mostly O–H), and too small in 15 of the 22 where it was neutral. On 6 shifts between two forms of a guest, mostly in heavily doped or implanted samples, r²SCAN's mean miss was 2.55 eV (89%), with every sign right. Most of that miss is from two shifts in SiO₂ between forms of opposite charge, which it made about 2.5 times too large.", "known_error": "In our tests in r²SCAN, a cell about twice as large moved 35 shifts at 16 charged defects by a mean 0.02 eV (1.5% of their mean size) and at most 0.08, and 12 shifts at 6 neutral ones by a mean 0.04 eV (6%) and at most 0.15, at a deep defect in silicon. A cutoff of 600 eV with harder PAW files for the light elements moved 20 shifts by a mean 0.01 eV (0.7%). Like atoms' core levels in the perfect cells differ by up to 0.04 eV, and mostly by under 0.01, so a shift of under 0.1 eV means little. Searching 61 defects again, with three times the random moves, found a lower state at 7 of their 183 stable charges (4%).", "notes": ["In our tests on a few gas molecules, the frozen core of this PAW file for S made S 2p shifts about 6% larger than all-electron ΔSCF's in PySCF."], "lines": [{"line": "S 2p", "atom": "S1", "which": "the defect's own S", "neighbours_in_r²SCAN": "1 O at 1.68 Å and 3 In at 2.37 to 2.63 Å", "Bader_charge_in_r²SCAN_e": -0.06, "against": "the line of S_O(0) in the same crystal", "shift_eV": {"r²SCAN": 2.91, "HSE06": 3.02, "PBEsol": 2.67}, "agreement_between_methods": "The three methods agree on the sign. They span 0.35 eV, or 12% of their mean size.", "parts_in_r²SCAN_eV": {"initial_state": 2.79, "screening": 0.12}, "alignment_and_images_included_in_r²SCAN_eV": 0.57, "reference_sites_in_r²SCAN": [{"neighbours": "4 In at 2.35 to 2.49 Å and 4 O at 2.85 to 3.01 Å", "Bader_charge_e": -0.95}]}, {"line": "O 1s", "atom": "O2", "which": "the O whose bonds the defect changes most, or one of several such, which is on or near a site of its own, 1.7 Å from the nearest part of the defect", "neighbours_in_r²SCAN": "1 S at 1.68 Å and 2 In at 2.27 to 2.29 Å", "Bader_charge_in_r²SCAN_e": -1.18, "against": "the line of O in the perfect crystal", "shift_eV": {"r²SCAN": 2.63, "HSE06": 2.7, "PBEsol": 2.4}, "agreement_between_methods": "The three methods agree on the sign. They span 0.30 eV, or 12% of their mean size.", "parts_in_r²SCAN_eV": {"initial_state": 2.49, "screening": 0.14}, "alignment_and_images_included_in_r²SCAN_eV": 0.64, "reference_sites_in_r²SCAN": [{"neighbours": "4 In at 2.13 to 2.23 Å", "Bader_charge_e": -1.29}]}, {"line": "In 3d", "atom": "In3", "which": "the In whose bonds the defect changes most, or one of several such, which is on or near a site of its own, 2.4 Å from the nearest part of the defect", "neighbours_in_r²SCAN": "5 O at 2.07 to 2.66 Å and 1 S at 2.37 Å", "Bader_charge_in_r²SCAN_e": 1.79, "against": "the line of In on the same kind of site in the perfect crystal", "shift_eV": {"r²SCAN": 1.02, "HSE06": 1.05, "PBEsol": 0.97}, "shift_from_the_mean_line_of_all_its_sites_eV": {"r²SCAN": 1.03, "HSE06": 1.07, "PBEsol": 0.98}, "agreement_between_methods": "The three methods agree on the sign. They span 0.08 eV, or 8% of their mean size.", "parts_in_r²SCAN_eV": {"initial_state": 1.22, "screening": -0.2}, "alignment_and_images_included_in_r²SCAN_eV": 0.64, "reference_sites_in_r²SCAN": [{"share": 0.25, "neighbours": "6 O at 2.18 Å", "Bader_charge_e": 1.94, "shift_from_the_mean_eV": -0.04}, {"is_this_atom's": true, "share": 0.75, "neighbours": "6 O at 2.13 to 2.23 Å", "Bader_charge_e": 1.93, "shift_from_the_mean_eV": 0.01}]}], "structure_in_r²SCAN": {"shape": "One S lies 0.94 Å from a 4-fold site of O, with 1 O at 1.68 Å and 3 In at 2.37 to 2.63 Å.", "largest_force_eV_per_Å": 0.02, "triplet_above_the_closed_shell_at_this_structure_and_k_point_eV": 2.28, "nearest_and_most_shifted_atoms": {"columns": "atom, x, y and z (Å from the defect's middle), Bader charge (e), and initial-state shift (eV; In 3d, O 1s and S 2p) from its own site in the perfect crystal, or for one of the defect's own atoms from its reference", "rows": ["S1 0.000 0.000 0.000 -0.06 +2.79", "O2 1.163 -1.212 -0.098 -1.18 +2.49", "In3 0.403 -0.350 2.305 +1.79 +1.22", "In4 0.475 2.232 -1.294 +1.87 +0.93", "In5 -2.248 -0.159 -1.349 +1.88 +0.82", "O6 -1.025 -1.628 -2.266 -1.28 +0.61", "O7 -0.942 1.177 -2.586 -1.27 +0.74", "O8 1.872 0.844 -2.255 -1.28 +0.60", "In9 -1.856 2.256 1.456 +1.87 +1.05", "In10 0.401 -2.981 -1.301 +1.94 +0.79", "O11 -1.115 0.915 3.013 -1.27 +1.09", "O12 -3.136 1.136 0.222 -1.27 +1.00", "In13 3.024 -0.657 -1.305 +1.94 +0.71", "O14 1.773 1.262 2.611 -1.27 +0.77", "O15 -0.937 -1.986 2.600 -1.27 +0.78", "In16 0.416 -0.378 -3.451 +1.93 +0.62", "O17 -0.992 3.367 -0.179 -1.27 +0.96", "O18 1.915 -1.613 2.940 -1.26 +1.18", "In19 2.649 -2.966 1.406 +1.91 +0.93"]}, "references": {"S_O(0)": "One S lies on a 4-fold site of O, with 4 In at 2.35 to 2.49 Å and 4 O at 2.85 to 3.01 Å."}, "primitive_cell_Å": ["5.0785 5.0785 5.0785", "5.0785 -5.0785 -5.0785", "-5.0785 5.0785 -5.0785"], "supercell_matrix": [[-1, 1, 0], [-1, -1, -2], [-1, -2, -1]], "nearest_image_Å": 14.4}, "run_times": ["r²SCAN relaxation in VASP, with core levels and a triplet's single point, 2 runs (160 atoms): 1,101 to 1,374 s each on 16 vCPUs (AMD EPYC).", "r²SCAN relaxation of the perfect cell in VASP, with core levels and Bader charges (160 atoms): 545 s on 16 vCPUs (AMD EPYC).", "r²SCAN single point in VASP, and its Bader charges in critic2, 3 runs (160 atoms): 548 to 965 s each on 16 vCPUs (AMD EPYC).", "r²SCAN single points without a core hole and with each, in VASP, from a semilocal warm-up, 4 runs (160 atoms): 817 to 2,514 s each on 16 vCPUs (AMD EPYC).", "HSE06 single point without a core hole, in VASP, from a semilocal warm-up, 3 runs (160 atoms): 1,614 to 2,342 s each on 16 vCPUs (AMD EPYC, Intel Xeon).", "HSE06 single point with a core hole, in VASP, from a semilocal warm-up, 7 runs (160 atoms): 1,312 to 2,766 s each on 16 vCPUs (AMD EPYC, Intel Xeon).", "PBEsol single points without a core hole and with each, in VASP, from a semilocal warm-up, 4 runs (160 atoms): 335 to 1,126 s each on 16 vCPUs (AMD EPYC).", "PBEsol single point without a core hole, in VASP, from a semilocal warm-up (160 atoms): 215 s on 16 vCPUs (AMD EPYC)."]}